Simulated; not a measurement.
{"fragment": "SiOC(CF3)(CHC(CF3)(O))", "formula": "SiC5HO2F6", "face": "Rh(111)", "about": "Part of a network of reactions for the thermal atomic layer deposition of Rh on itself. The slab was cut from the crystal at rev-vdW-DF2's lattice (a = 3.811 Å), and is 6.6 Å thick, with its lowest 50% of atoms held. In rev-vdW-DF2's tests of this slab with Cl, CO and an adatom, a finer k-mesh than the energies' moved an energy of adsorption by up to 0.01 eV (0.6%), a wider cell (where the site was the same) by 0.04 eV (2.1%), and more held layers by 0.06 eV (3.0%), where the percentages are of those energies' mean size. The clean slab has no moment in rev-vdW-DF2, but r²SCAN+rVV10 has a magnetic state that is 3 meV an atom lower, which isn't used.", "method": "Plane-wave PAW DFT. rev-vdW-DF2 made the structures and vibrations, from starts that learned potentials proposed, and r²SCAN+rVV10, optB88-vdW and RPBE are single points on those structures. optB88-vdW is close kin to rev-vdW-DF2, so their agreement shows little, and RPBE has no dispersion, so it binds large fragments too weakly. A star marks what is adsorbed. Each fragment is alone in its cell on a clean face, where a film that grows is crowded and rough. Energies are electronic, with no zero-point energy unless they say so. The slab is Rh100, with its lowest 50 atoms held, in a cell of 1.57 nm² by 25 Å, with a dipole correction. Its k-mesh is 2×2 shifted for structures and 3×3 for energies, which are extrapolated from a Gaussian smearing of 0.2 eV. Each energy had a search for lower electronic states. rev-vdW-DF2's also tested for a magnet, and the other methods have spin only where it found one. Free molecules and solids were relaxed in rev-vdW-DF2 too, in cells and meshes of their own, and each method has one cutoff for them and the slab. Atoms count as bonded within 1.22 times the sum of their covalent radii plus 0.1 Å, and hollows of different stacking aren't told apart. Wavenumbers are with the slab held still, so by the reduced mass the stretch of a bond to one of its atoms is too low, by up to about half where that atom is much the lighter.", "search": "The learned potential PET-MAD relaxed 112 starts, which were made by docking it at random sites. It then tried 96 changes to the lowest. Another learned potential relaxed 144 more starts. DFT relaxed 4 of the proposed structures.", "known_errors": ["Against 9 binding energies of H, O and small molecules on Ru, Rh and Ir, derived from measurements, the mean absolute error was 0.33 eV (29% of the mean size) in rev-vdW-DF2, 0.49 (43%) in r²SCAN+rVV10, 0.33 (29%) in optB88-vdW and 0.29 (25%) in RPBE. In rev-vdW-DF2, all of them were too strong. RPBE's error is mostly that of NH₃ and two alkanes, which it binds too weakly or not at all. In rev-vdW-DF2, 7 differences between them of over 0.2 eV (0.61 on average) were 25% off, and 100% had the right sign. So rev-vdW-DF2 missed our pass mark (0.2 eV and 25%, with differences under 50% off and 85% right in sign). Trends between faces are barely tested. No measured case had a halogen, a precursor or a large ligand, or was on Mo or a compound.", "A random 75 early fragments were searched again, about three times as hard and from another seed. In rev-vdW-DF2 that found a state over 0.1 eV lower (3% of a mean formation energy) in 6 of them, by at most 0.8 eV. The larger ones among them had had about 50 to 65 starts on PET-MAD, where later ones have 112."], "first_starts_that_became_something_else_on_PET-MAD": {"cyclo[C(CF3)(CHC(CF3)(O))OSi]*": 18, "cyclo[C(CF3)CHC(CF3)OSiO]*": 7, "[O][C]1[CH][C]2([C]([F])([F])[F])[O][Si]2[F][C]1([F])[F]*": 1, "[F][C]([F])([F])[C]1[CH][C]2([C]([F])([F])[F])[O][Si]2[O]1*": 1, "others": 1}, "formation_energy_eV": {"reaction": "2 H2O(g) + 5 CH4(g) + SiH4(g) + 6 HF(g) → SiOC(CF3)(CHC(CF3)(O))* + 16.5 H2(g)", "rev-vdW-DF2": 6.5, "r²SCAN+rVV10": 6.67, "optB88-vdW": 6.3, "RPBE": 10.45, "range": "4.15 eV, 55% of their mean size (0.37 eV without RPBE)", "signs": "agree"}, "in_rev-vdW-DF2": {"bonded": "O to 2 Rh; C to 1 Rh (×3); Si to 3 Rh", "bonds_to_the_slab_Å": {"O1–Rh(s)": [2.19, 2.28], "C2–Rh(s)": [2.08], "C3–Rh(s)": [2.23], "C5–Rh(s)": [2.17], "Si7–Rh(s)": [2.25, 2.3, 2.35]}, "own_bonds_Å": {"O1–C2": 1.37, "C2–C3": 1.48, "C3–C5": 1.44, "C5–O6": 1.41, "O6–Si7": 1.68, "C5–C8": 1.53, "C8–F9": 1.35, "C8–F10": 1.35, "C8–F11": 1.36, "C2–C12": 1.53, "C12–F13": 1.35, "C12–F14": 1.36, "C12–F15": 1.36}, "bader_charge_e": 0.08, "bader_charges_e": {"O1": -0.94, "C2": 0.52, "C3": -0.07, "C5": 0.46, "O6": -1.28, "Si7": 1.59, "C8": 1.76, "F9": -0.64, "F10": -0.61, "F11": -0.64, "C12": 1.74, "F13": -0.61, "F14": -0.64, "F15": -0.64}, "work_function_eV": {"clean": 5.42, "with_it": 5.61}, "d_band_centre_of_the_bonded_atoms_when_clean_eV": -1.77, "largest_move_of_a_slab_atom_Å": 0.35, "wavenumbers_cm-1": "44 58 59 62 69 79 111 149 193 199 220 228 243 282 294 315 337 361 390 427 443 477 508 543 551 603 612 681 724 733 766 828 884 955 975 1064 1074 1082 1090 1155 1168 1203 1225 1383 3048", "poses_and_their_eV_above_it_on_the_structures_mesh": [["O to 2 Rh; C to 1 Rh (×3); Si to 3 Rh", 0.0], ["O to 1 Rh; C to 1 Rh (×3); Si to 3 Rh", 0.09], ["O to 2 Rh; C to 1 Rh (×3); Si to 3 Rh", 0.14]], "structure_Å": "O1 0.00 0.00 1.81; C2 1.14 0.74 2.01; C3 1.06 2.21 2.18; H4 2.00 2.66 2.51; C5 -0.12 2.98 2.46; O6 -1.31 2.35 2.88; Si7 -2.34 1.90 1.64; C8 0.05 4.25 3.29; F9 -0.95 5.14 3.07; F10 0.02 3.95 4.61; F11 1.23 4.88 3.05; C12 2.07 0.08 3.03; F13 1.52 0.13 4.26; F14 2.30 -1.23 2.75; F15 3.27 0.70 3.10; Rh(s) 0.34 -1.42 0.06; Rh(s) -0.97 0.85 0.04; Rh(s) 1.77 0.92 0.03; Rh(s) 0.32 3.25 0.35; Rh(s) -3.75 0.90 0.12; Rh(s) -2.36 3.40 -0.04"}, "run_times": ["a search for a fragment's poses with the learned potential PET-MAD (115 atoms): 1,595 s on 16 vCPUs (Intel Xeon).", "relaxations with a learned potential, and not DFT (115 atoms): 18 s on one shared H100.", "rev-vdW-DF2 relaxation of a slab, 5 runs (100 to 115 atoms): 59 to 757 s each on 16 vCPUs (AMD EPYC, Intel Xeon).", "rev-vdW-DF2 single point on a slab, with a search for lower electronic states, 4 runs (100 to 115 atoms): 37 to 1,255 s each on 16 vCPUs (AMD EPYC).", "r²SCAN+rVV10 single point on a slab, with a search for lower electronic states, 2 runs (100 to 115 atoms): 352 to 490 s each on 16 vCPUs (AMD EPYC).", "optB88-vdW single point on a slab, with a search for lower electronic states, 2 runs (100 to 115 atoms): 75 to 398 s each on 16 vCPUs (AMD EPYC, Intel Xeon).", "RPBE single point on a slab, with a search for lower electronic states, 2 runs (100 to 115 atoms): 57 to 105 s each on 16 vCPUs (AMD EPYC).", "rev-vdW-DF2 force constants of an adsorbate by finite differences in the DFT code, 3 runs (115 atoms): 1,354 to 1,998 s each on 16 vCPUs (Intel Xeon)."]}